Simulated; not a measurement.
{"molecule": "H2CN", "what": "The cross section and rate for the ionisation of methaniminyl radical by electrons, with its polarisability, in the gas", "formula": "CH2N", "smiles": "C=[N]", "about": "Each species is calculated as one molecule in vacuum, in its lowest form found. Molecules are chosen to fill series, and some have never been made.", "series": ["The ions of CNHₙ, in the gas"], "method": {"structure": "The lowest form found of the neutral, a doublet, from starts that the learned potential OrbMol-v2 proposed. It was relaxed in ωB97X-D3(BJ), in PySCF.", "cross_section": "The binary-encounter-Bethe (BEB) model of Kim and Rudd (Phys. Rev. A 50, 3954), a formula with no fitted constant, on the binding and kinetic energies of Hartree–Fock orbitals from PySCF 2.15.1. Those are in def2-TZVP. The level with the largest share (96%) of the orbital that ωB97X-D3(BJ)'s ion lacks is moved to ωB97M-V's vertical ionisation energy, as is any that lies above that, and the others keep Hartree–Fock's energies, which are often too deep. The rates depend strongly on those levels, so they're rougher than the peak. It's the total over all the ions that a collision gives, but leaves out excitation followed by autoionisation. Orbitals of like energies are listed together.", "on_G₀W₀'s_levels": "The same sum, on ωB97X-D3(BJ)'s orbitals in that basis, with their binding energies from PySCF's G₀W₀ (density-fitted, by analytic continuation), and with no level moved. Each estimates a band of the photoelectron spectrum, without spin–orbit coupling, though beyond about 20 eV a real band often breaks up into satellites. Levels that DFT puts deeper than 40 eV only keep DFT's energies, and are marked so. A level's make-up is Löwdin's, in the free atoms' orbitals. Each spin has levels of its own, which only roughly stand for the ion's multiplets.", "dipole_and_polarisability": "ωB97M-V without its VV10 term, in PySCF, with all electrons in x2c-TZVPPall and diffuse functions. The polarisability is the electronic part alone, from the dipole in small static fields."}, "checks_against_measurements": ["On 13 measured peak cross sections of main-group molecules (etchants, CO2 and halides of Si, Ga, Ge and Sn), BEB on Hartree–Fock's levels is off by a mean of 1.54 Å² (20.6%), and it misses the limits that were set beforehand (20% in values, 50% in their differences, and 85% of those with the right sign). Its mean signed error is -9.8%, and its largest is 3.71 Å². Its differences between related molecules are 38% off, and 10 of the 11 that are clearly not zero have the right sign. On those 13, BEB on G₀W₀'s levels is off by 22.7%, and misses the limits too. On 7 more (alcohols, oxides of nitrogen and C2H2), which are too few to judge, the two are off by 12.5% and 20.6%, or 16.1% and 19.5% with a rough value for SiMe4.", "The rates, and the cross sections away from the peak, aren't checked.", "On 240 measured photoelectron bands up to 20 eV, of 50 small closed-shell molecules with no metal (matched in order), G₀W₀ is off by a mean of 0.24 eV (1.6%) and at most 1.0 eV, which passes the limit of 3% that was set beforehand. On 58 measured first bands of closed shells, many with heavy atoms, G₀W₀ is off by a mean of 0.15 eV (1.3%) and at most 0.5 eV, which passes the limit of 3% that was set beforehand. Radicals' aren't checked.", "On 16 measured polarisabilities (of hydrides, halides, three metallocenes and OsO4), ωB97M-V is off by a mean of 0.31 Å³ (3.6%), which passes the limit of 6% that was set beforehand, as do its trends. It had no case like this one, so this counts as unchecked."], "vertical_ionisation_energy_eV": {"ωB97M-V": 10.48, "PBE0-D3(BJ)": 10.74, "r²SCAN-D4": 10.78, "B2GP-PLYP-D3(BJ)": 10.65, "CCSD(T)": 10.55}, "Hartree–Fock_orbitals_[binding_eV,kinetic_eV,electrons]": [[12.3, 44.5, 1, "moved to the ionisation energy"], [12.5, 31.9, 1], [13.9, 40.4, 1], [14.4, 49.7, 1], [16.0, 50.4, 1], [16.9, 27.4, 1], [18.8, 32.3, 1], [21.4, 40.1, 1], [22.3, 38.3, 1], [31.7, 53.2, 1], [34.2, 58.8, 1], [306.9, 435.8, 2], [424.2, 602.1, 2]], "BEB_cross_section_Å²": {"12 eV": 0.0741, "15 eV": 0.358, "20 eV": 1.1, "30 eV": 2.4, "50 eV": 3.61, "70 eV": 3.95, "100 eV": 3.94, "200 eV": 3.23, "500 eV": 1.94, "1000 eV": 1.18}, "its_peak": {"eV": 82, "Å²": 3.99}, "BEB_rate_coefficient_for_Maxwellian_electrons_m³_per_s": {"kT = 2 eV": {"value": 5.5e-17, "with_the_methods'_highest_and_lowest_ionisation_energies": [4.9e-17, 5.5e-17]}, "kT = 3 eV": {"value": 5.3e-16, "with_the_methods'_highest_and_lowest_ionisation_energies": [4.9e-16, 5.3e-16]}, "kT = 5 eV": {"value": 4e-15, "with_the_methods'_highest_and_lowest_ionisation_energies": [3.8e-15, 4e-15]}, "kT = 10 eV": {"value": 2.4e-14, "with_the_methods'_highest_and_lowest_ionisation_energies": [2.3e-14, 2.4e-14]}}, "on_G₀W₀'s_levels": {"G₀W₀_levels_[binding_eV,kinetic_eV,electrons,make-up]": [[10.8, 46.5, 1, "74% N 2p, 21% H 1s"], [12.8, 36.1, 1, "49% C 2p, 48% N 2p"], [13.2, 38.1, 1, "56% N 2p, 41% C 2p"], [13.4, 51.4, 1, "64% N 2p, 23% N 2s"], [14.3, 52.2, 1, "64% N 2p, 20% N 2s"], [16.5, 28.0, 1, "58% C 2p, 30% H 1s"], [17.4, 30.2, 1, "51% C 2p, 25% H 1s"], [20.0, 40.1, 1, "32% C 2p, 30% H 1s"], [20.6, 39.6, 1, "32% H 1s, 27% C 2p"], [28.0, 55.5, 1, "40% N 2s, 30% C 2s"], [29.1, 57.7, 1, "46% N 2s, 25% C 2s"], [280.9, 435.3, 2, "99% C 1s", "DFT's"], [392.9, 601.4, 2, "100% N 1s", "DFT's"]], "BEB_cross_section_Å²": {"12 eV": 0.0524, "15 eV": 0.374, "20 eV": 1.2, "30 eV": 2.61, "50 eV": 3.89, "70 eV": 4.24, "100 eV": 4.21, "200 eV": 3.44, "500 eV": 2.06, "1000 eV": 1.26}, "its_peak": {"eV": 81, "Å²": 4.27}, "BEB_rate_coefficient_for_Maxwellian_electrons_m³_per_s": {"kT = 2 eV": 5.3e-17, "kT = 3 eV": 5.4e-16, "kT = 5 eV": 4.3e-15, "kT = 10 eV": 2.6e-14}, "agreement": "Its first level, at 10.80 eV, is 3% above ωB97M-V's vertical ionisation energy. Its peak is 7% above that on Hartree–Fock's levels, and its rate at kT = 3 eV is 3% above theirs."}, "in_ωB97M-V": {"dipole_moment_D": 2.51, "mean_polarisability_Å³": 3.04}, "atoms_in_ωB97X-D3(BJ)_Å": "C 0.000 0.000 0.000; N 1.087 -0.377 -0.459; H -0.439 0.964 -0.292; H -0.562 -0.617 0.714", "run_times": ["ωB97X-D3(BJ) relaxations of a neutral species, with its vibrations, and its single points in four functionals and with spin–orbit coupling, and its ions at that structure, its Hartree–Fock orbitals and its dipole in small fields, in PySCF (4 atoms): 70 s on 4 vCPUs (AMD EPYC).", "ωB97X-D3(BJ) single points of a neutral and its cation, with the neutral's Hartree–Fock orbitals and G0W0 levels, in PySCF (4 atoms): 10 s on 4 vCPUs (AMD EPYC)."]}